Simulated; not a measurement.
{"formula": "FrPb2F5", "space_group": "I4/mmm", "property": "band gap", "method": {"name": "HSE06, without phonons or spin–orbit coupling, but for the values that name the coupling", "program": "dft", "known_error": "In our tests on ten halides of Tl or Pb, HSE06 without spin–orbit coupling missed the measured gap by 0.3 eV on average, either way."}, "notes": ["The change that spin–orbit coupling makes to the gap is from HSE06 made self-consistent with it.", "In our tests on five halides of Tl or Pb, HSE06's gap with the coupling was 0.4 to 1.0 eV narrower than the measured one.", "Coordinates of k are in the reciprocal axes of the conventional cell.", "The remaining notes are on the crystal's structure and ground state.", "Nearly all the compounds of Fr from which the hull is built are copies of like elements' compounds, so a missing competing phase is likelier than usual."], "values": {"band_gap_eV": 4.73, "gap_type": "direct", "valence_top_at": "zone-boundary point k = (0.5, 0.5, 0)", "conduction_bottom_at": "zone-boundary point k = (0.5, 0.5, 0)", "least_direct_gap_eV": 4.73, "band_gap_with_spin_orbit_eV": 4.19, "least_direct_gap_with_spin_orbit_eV": 4.19}, "structure": {"cell": {"a": 4.732, "c": 13.626}, "sites": [["Fr", "2a", 0, 0, 0], ["Pb", "4e", 0, 0, 0.3286], ["F", "2b", 0, 0, 0.5], ["F", "8g", 0, 0.5, 0.1432]], "relaxed_in": "r²SCAN+rVV10", "starting_structure": "a guess, made by putting other elements into another crystal's structure, with its cell estimated from like compounds, by learned potentials and a fit to DFT's volumes"}, "ground_state": {"method": "r²SCAN+rVV10", "program": "dft", "energy_above_hull_meV_per_atom": 25, "band_gap_eV": 4.03, "band_gap_with_spin_orbit_eV": 3.48, "magnetic_order": "none"}, "run_times": {"this_property": ["HSE06 single point with band energies (8 atoms, 32 k-points, bands at 2 k-points): 21 s on 16 vCPUs (Intel Xeon).", "HSE06 single point (8 atoms, 32 k-points): 7 s on 16 vCPUs (Intel Xeon).", "HSE06+SOC single point (8 atoms, 32 k-points): 2.5 min on 16 vCPUs (Intel Xeon).", "Together these used 47 vCPU-minutes."]}}